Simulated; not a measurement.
{"formula": "NbInSb", "space_group": "Fddd", "property": "optical response and colour of a metal", "method": {"name": "r²SCAN", "program": "dft", "known_error": "In our tests on 21 metals, its reflectance near 633 nm missed the measured one by 4 percentage points in the median, but by 19 to 28 in copper, TiN and AuAl₂, and in an earlier test by 38 in VN."}, "notes": ["The spectrum is that of independent particles, without local fields or spin–orbit coupling. The free electrons' damping isn't calculated, but taken as 0.1 eV. The transitions between bands are smeared by 0.1 eV, and their lifetimes, which would smooth peaks and dips, are left out.", "A reflectance is a flat surface's at normal incidence, and the colour is that of its mirror reflection in daylight. They and ε are means over polarisations. The film is free-standing and has that mean ε, and the sunlight is AM1.5G. The sphere is far smaller than the wavelength, and a value for a range is a mean over photon energy.", "The lowest plasmon is taken as the first energy at which ε₁ rises through zero with an ε₂ under 2, or under 5 if that zero is sharp. The strongest peak of energy loss can lie far higher. Over 8 eV ε₁ often grazes zero, so the plasmon can be many eV wide, and another zero could have counted. Its energy hasn't been tested against measurement."], "structure": {"origin_choice": 2, "cell": {"a": 5.466, "b": 9.928, "c": 19.872}, "sites": [["Nb", "16g", 0.125, 0.125, 0.2515], ["In", "16f", 0.125, 0.289, 0.125], ["Sb", "16g", 0.125, 0.125, 0.5498]], "relaxed_in": "r²SCAN", "starting_structure": "a calculated one from the Alexandria database"}, "values": {"unscreened_plasma_energy_of_free_electrons_eV": 2.17, "least_unscreened_plasma_energy_over_polarisations_eV": 1.77, "polarisation_of_plasmon_and_onset": "along a", "lowest_plasmon_eV": 15.27, "interband_onset_eV": null, "reflectance_percent": {"450 nm": 53, "550 nm": 51, "633 nm": 53, "650 nm": 52}, "permittivity_at_633_nm": {"ε1": 14, "ε2": 26}, "interband_ε2": {"0.5 eV": 36, "0.75 eV": 29, "1 eV": 26, "1.25 eV": 23, "1.5 eV": 18, "2 eV": 25, "3 eV": 23, "5 eV": 13}, "colour_CIELAB": {"L*": 77, "a*": 2, "b*": -1, "C*": 2}, "sunlight_absorbed_by_an_opaque_piece_percent": 48, "daylight_through_a_10_nm_film_percent": 18, "width_of_hyperbolic_range_eV": 0.0, "absorption_of_a_small_sphere_in_water_um2_per_um3": {"400 to 700 nm": 8.7, "700 to 1350 nm": 4.0}, "mean_interband_ε2_from_800_to_2500_nm": 25}, "ground_state": {"method": "r²SCAN", "program": "dft", "energy_above_hull_meV_per_atom": 112, "magnetic_order": "none"}, "notes_on_the_results": {"notes": ["The free electrons' plasma energy is 2.17 eV (2.5 along a, 2.2 along b and 1.8 along c). The plasmon is given for light polarised along a, where the crystal conducts best. That polarisation's ε₁ first rises through zero at 0.47 eV, but with an ε₂ of 40 that is too damped to count as a plasmon. The lowest zero that is sharp, or has little loss, is the plasmon at 15.27 eV.", "Up to 8 eV, the mean ε₂ of the transitions between bands has a local peak of 25 at 2.0 eV. For light polarised along a, the ε₂ of the transitions between bands is already over 1 at 0.3 eV, the lowest energy that is looked at, so no onset is given. A clear window, in which it stays under 1 just above the plasmon, is looked for only where the plasmon lies under 5 eV.", "At 633 nm, depending on the polarisation, it reflects 47% along a, 55% along b and 56% along c, a contrast of 9 points.", "The absorption of a small sphere of it in water has no strong, clear peak between 0.5 and 5 eV, but rises to 42 μm² per μm³ by 5 eV. The sphere's plasmon needs ε₁ near −3.5 and a small ε₂.", "From 3.39 eV to 4.15 eV, ε₁ is negative for one polarisation and positive for another, and that is the widest of several such stretches. But to count as hyperbolic it has to be larger in size than ε₂ in both, and no such range is 0.05 eV wide. Within that stretch it comes nearest at 3.92 eV, where ε is −2.4 + 18i along a, −7.5 + 18i along b and 3.3 + 17i along c."]}, "run_times": {"this_property": ["r²SCAN single point with independent-particle optics (12 atoms, 320 k-points, 160-point k-mesh for the optics, 180 bands, k·p interpolation between the k-points): 6.1 min on 4 vCPUs (Intel Xeon)."]}}